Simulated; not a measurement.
{"formula": "KEuHgBi", "space_group": "F-43m", "property": "effective masses", "method": {"name": "r²SCAN+rVV10 without spin–orbit coupling or phonons, as the bare bands' conductivity masses, averaged over each edge's carriers at 300 K", "program": "The DFT code and BoltzTraP2 26.3.1", "known_error": "We have no test on magnets, whose masses depend strongly on the functional."}, "notes": ["The distance to the next band is the least at one k-point, among the states within 0.1 eV of the edge.", "A density-of-states mass is that of one band with both spins which would hold as many carriers.", "Spin–orbit coupling on its heavy atoms can change the masses markedly.", "The moments are held in their order, which a real crystal may have lost at 300 K. Another order, even of nearly the same energy, can halve or double a heavy mass.", "r²SCAN+rVV10 puts europium's filled 4f states too high, so the holes here may be theirs where a real crystal's aren't.", "Coordinates of k are in the reciprocal axes of the conventional cell.", "The remaining notes are on the crystal's structure and ground state.", "r²SCAN can make the volume of a compound of divalent Eu 5% too small.", "r²SCAN puts europium's filled 4f states too high, so the real gap may be much wider than r²SCAN's.", "The ground state's two gaps alone don't show whether spin–orbit coupling has inverted the bands.", "r²SCAN+rVV10 can choose the wrong magnetic order, or give one to a crystal that really has none."], "caution": "Some of these results are doubtful; see the notes after them.", "structure": {"cell": {"a": 8.01}, "sites": [["K", "4a", 0, 0, 0], ["Eu", "4b", 0.5, 0.5, 0.5], ["Hg", "4c", 0.25, 0.25, 0.25], ["Bi", "4d", 0.75, 0.75, 0.75]], "relaxed_in": "r²SCAN+rVV10", "starting_structure": "a calculated one from the Alexandria database"}, "values": {"electron_mass_mₑ": 0.16, "electron_density_of_states_mass_mₑ": 0.9, "effective_density_of_conduction_states_at_300_K_per_cm3": 2.1e+19, "conduction_bottom_at": "near k = (0.4, 0.01, 0)", "distance_to_the_next_conduction_band_of_its_spin_eV": 0.89, "distance_to_the_conduction_bottom_of_the_other_spin_eV": 0.28, "hole_mass_mₑ": 0.85, "hole_density_of_states_mass_mₑ": 4.5, "effective_density_of_valence_states_at_300_K_per_cm3": 2.4e+20, "valence_top_at": "near k = (0.33, 0.33, 0)", "distance_to_the_next_valence_band_of_its_spin_eV": 0.13, "distance_to_the_valence_top_of_the_other_spin_eV": 0.5}, "ground_state": {"method": "r²SCAN+rVV10", "program": "dft", "energy_above_hull_meV_per_atom": 21, "magnetic_order": "ferromagnetic"}, "notes_on_the_results": {"notes": ["HSE06 puts the valence top at L, so the holes' masses may differ from these.", "The gap of these bands, 0.32 eV, is well under HSE06's, 0.95, so a light band's mass is probably too light."]}, "run_times": {"this_property": ["r²SCAN+rVV10 single point with band energies, 3 runs (4 atoms, 432 k-points, spin-polarised): from 14 s (bands at 2 k-points) to 27 s (bands at 112 k-points) on 4 vCPUs (Intel Xeon), summing to 61 s.", "r²SCAN+rVV10 single point with band energies, 4 runs (4 atoms, 432 k-points, spin-polarised): from 6 s (bands at 239 k-points) to 13 s (bands at 320 k-points) on 16 vCPUs (AMD EPYC), summing to 38 s.", "BoltzTraP2, band interpolation and Boltzmann transport (4 atoms, 12 bands, 598 irreducible k-points): 23 s on 4 vCPUs (Intel Xeon).", "Together these used 16 vCPU-minutes."]}}